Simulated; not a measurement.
{"material": "amorphous Ga₂O₃", "defect": "Nb in place of Ga", "method": "These results are calculated by density functional theory, in the hybrid HSE06 unless a key names another functional. The film is modelled by 6 periodic cells, with no surface, which were chosen from 8 for a low energy and a wide gap. First the learned potential PET-MAD-S 1.6 quenched them from the melt at about 50 K/ps, with springs to keep hot anions from pairing. r²SCAN then aged each by keeping whichever of over 100 local disturbances lowered it, and r²SCAN+rVV10 relaxed it to zero stress. Plain r²SCAN then relaxed its atoms once more. Each site is a random Ga atom of a cell. The film only relaxes about the defect, and isn't melted or annealed with it, so an impurity that was there during growth may be bonded otherwise. Our plane-wave PAW DFT code relaxed each charge at fixed volume and spin, first in r²SCAN (500 eV) from distorted starts and from the neighbouring charges' structures, and then in HSE06 (450 eV) from the best of those, at the k-point (¼, ¼, ¼), with Γ too for the band edges. Spin–orbit coupling and zero-point motion are left out. Charged cells have Kumagai and Oba's correction, and vertical levels that of Gake et al., both in our own code, with the film's dielectric constants from perturbation theory in r²SCAN, at Γ in one to three of its cells.", "known_error": "In our tests, mostly on vacancies, H and main-group guests in oxides and nitrides, a site's thermodynamic level in HSE06 moved by 0.05 eV in VASP at the same structures (root mean square), by 0.2 in a cell four times as large, and by 0.2 with 60% more starts, which moved a mean of six sites by 0.1. Most hardly moved, and a few by 1 eV or more. Those starts moved HSE06's vertical levels by 0.4 eV, and formation energies in both HSE06 and r²SCAN by 0.2, apart from two sites in Si₃N₄. Where we compared them, HSE06's gaps of such cells lay from about 1.5 eV under measured ones (SiO₂ and AlN) to about 1 over (Nb₂O₅), so whether a level near an edge is in a real film's gap isn't settled.", "check_against_measurements": "In HSE06, eleven vertical levels in amorphous oxides were 0.9 eV from measured absorption, photoemission and detrapping energies (root mean square), which misses our bar of 0.6, though an absorption also has the attraction that these leave out. The error in a change was 1.2 eV, against 2.1 for predicting none. HSE06's thermodynamic levels in two silicate glasses failed against redox potentials in melts: under 80% of pairs were in order, and changes were worse than predicting none. A melt compensates each charge and these cells don't, and the errors follow the defect's charge, by about 1 eV for each unit.", "definitions": "A level is the Fermi level at which two relaxed charges are equal in energy, whatever barrier lies between them. A vertical level keeps the atoms of its first charge, and has no attraction between electron and hole. Each method's edges are its own highest filled and lowest empty levels of the same cell with nothing added. They can be tail states, and they and the film's own traps can lie on the miscoordinated atoms that a fast quench leaves. U is the level at which a charge gains an electron less that at which it loses one. It is given only at sites where every carrier is on or beside the defect, and the spin on the Nb changes in both steps with no bond between anions made or broken, so its mean needn't be the difference of the mean levels. A carrier counts as spread if under about half of it lies in a sphere of 15 atoms' volume. So small a cell can't hold a shallow, hydrogen-like state. A state with no unpaired electron is spin-restricted. Each method has its own state of each charge, which is the lowest that it found, except that one with a spread carrier has to be 0.7 eV lower to count, and one with a carrier trapped elsewhere 0.5 eV. Charges that weren't tried can be lower, as the film itself can trap further carriers. A bond is any contact within 0.45 Å of the covalent radii's sum that no third atom bridges at over 80°. Formation energies have the Fermi level at the method's own valence edge, and exchange atoms with bcc Nb and α-Ga. They leave out what the glass itself gained, where undoing the defect shows a gain. If the Nb held all the change, its formal valence would be the charge plus 3.", "charges_tried": ["+2", "+1", "0", "−1"], "sites": 6, "levels": [{"charges": "+2/+1", "above_valence_edge_in_hse06_ev": {"mean": 3.33, "standard_deviation": 0.3, "sites": 6}, "below_conduction_edge_in_hse06_ev": {"mean": 0.41, "standard_deviation": 0.36, "sites": 6}, "above_valence_edge_by_site_in_hse06_ev": [2.98, 3.73, 3.12, 3.64, 3.38, 3.17], "above_valence_edge_in_r2scan_ev": {"mean": 2.53, "standard_deviation": 0.26, "sites": 5}, "notes_on_hse06": ["At 1 of the 6 sites it lies above the conduction edge, so charge +1 is at best metastable."]}, {"charges": "+1/0", "above_valence_edge_in_hse06_ev": {"mean": 3.8, "standard_deviation": 0.41, "sites": 5}, "below_conduction_edge_in_hse06_ev": {"mean": -0.03, "standard_deviation": 0.43, "sites": 5}, "above_valence_edge_by_site_in_hse06_ev": [3.47, 3.3, 4.03, null, 4.33, 3.84], "above_valence_edge_where_all_carriers_are_on_or_beside_the_defect_in_hse06_ev": {"mean": 3.92, "standard_deviation": 0.36, "sites": 4}, "above_valence_edge_in_r2scan_ev": {"mean": 2.94, "standard_deviation": 0.35, "sites": 4}, "notes_on_hse06": ["At 3 of the 6 sites it lies above the conduction edge, so charge 0 is at best metastable.", "At 1 of the 6 sites a carrier lies mainly on the film's atoms beyond the defect's first neighbours at charge 0, in a trap that the film has anyway or that the defect made.", "At 1 of the 6 sites there is no value, as a carrier is spread over the cell at charge 0."]}, {"charges": "0/−1", "above_valence_edge_in_hse06_ev": {"mean": 4.24, "standard_deviation": 0.24, "sites": 4}, "below_conduction_edge_in_hse06_ev": {"mean": -0.47, "standard_deviation": 0.25, "sites": 4}, "above_valence_edge_by_site_in_hse06_ev": [4.42, 4.04, 4.02, null, null, 4.48], "above_valence_edge_where_all_carriers_are_on_or_beside_the_defect_in_hse06_ev": {"mean": 4.45, "standard_deviation": 0.04, "sites": 2}, "above_valence_edge_in_r2scan_ev": {"mean": 3.42, "standard_deviation": 0.31, "sites": 4}, "notes_on_hse06": ["At 4 of the 6 sites it lies above the conduction edge, so charge −1 is at best metastable.", "At 1 of the 6 sites a carrier lies mainly on the film's atoms beyond the defect's first neighbours at charge 0 and −1, in a trap that the film has anyway or that the defect made.", "At 1 of the 6 sites a carrier lies mainly on the film's atoms beyond the defect's first neighbours at charge −1, in a trap that the film has anyway or that the defect made.", "At 1 of the 6 sites there is no value, as a carrier is spread over the cell at charge 0 and −1.", "At 1 of the 6 sites there is no value, as a carrier is spread over the cell at charge −1."]}, {"charges": "+2/0", "above_valence_edge_in_hse06_ev": {"mean": 3.53, "standard_deviation": 0.22, "sites": 5}, "below_conduction_edge_in_hse06_ev": {"mean": 0.23, "standard_deviation": 0.26, "sites": 5}, "above_valence_edge_by_site_in_hse06_ev": [3.23, 3.52, 3.57, null, 3.85, 3.5], "above_valence_edge_where_all_carriers_are_on_or_beside_the_defect_in_hse06_ev": {"mean": 3.54, "standard_deviation": 0.26, "sites": 4}, "above_valence_edge_in_r2scan_ev": {"mean": 2.67, "standard_deviation": 0.22, "sites": 5}, "notes_on_hse06": ["At 1 of the 6 sites a carrier lies mainly on the film's atoms beyond the defect's first neighbours at charge 0, in a trap that the film has anyway or that the defect made.", "At 1 of the 6 sites there is no value, as a carrier is spread over the cell at charge 0.", "At 1 of the 6 sites it lies above the conduction edge, so charge 0 is at best metastable."]}, {"charges": "+1/−1", "above_valence_edge_in_hse06_ev": {"mean": 3.95, "standard_deviation": 0.21, "sites": 4}, "below_conduction_edge_in_hse06_ev": {"mean": -0.18, "standard_deviation": 0.22, "sites": 4}, "above_valence_edge_by_site_in_hse06_ev": [3.95, 3.67, 4.03, null, null, 4.16], "above_valence_edge_where_all_carriers_are_on_or_beside_the_defect_in_hse06_ev": {"mean": 4.05, "standard_deviation": 0.15, "sites": 2}, "above_valence_edge_in_r2scan_ev": {"mean": 3.16, "standard_deviation": 0.09, "sites": 3}, "notes_on_hse06": ["At 3 of the 6 sites it lies above the conduction edge, so charge −1 is at best metastable.", "At 2 of the 6 sites a carrier lies mainly on the film's atoms beyond the defect's first neighbours at charge −1, in a trap that the film has anyway or that the defect made.", "At 2 of the 6 sites there is no value, as a carrier is spread over the cell at charge −1.", "At 1 of the 6 sites neither charge is the lowest anywhere in the gap."]}], "vertical_levels": [{"from_charge": "+2", "to_charge": "+1", "above_valence_edge_in_hse06_ev": {"mean": 4.11, "sites": 1}, "below_conduction_edge_in_hse06_ev": {"mean": -0.32, "sites": 1}, "above_valence_edge_by_site_in_hse06_ev": [null, null, 4.11, null, null, null], "notes_on_hse06": ["At 5 of the 6 sites there is no value, as a carrier lay away from the defect, the orbital nearest the gap wasn't the defect's, the changed state wasn't found on it, or a calculation failed. The mean leaves such sites out.", "At 1 of the 6 sites it lies within the conduction band."]}, {"from_charge": "+1", "to_charge": "+2", "above_valence_edge_in_hse06_ev": {"mean": 2.04, "standard_deviation": 0.38, "sites": 6}, "below_conduction_edge_in_hse06_ev": {"mean": 1.71, "standard_deviation": 0.43, "sites": 6}, "above_valence_edge_by_site_in_hse06_ev": [1.54, 2.46, 1.96, 2.49, 2.03, 1.76]}, {"from_charge": "0", "to_charge": "+1", "above_valence_edge_in_hse06_ev": {"mean": 1.92, "standard_deviation": 0.71, "sites": 4}, "below_conduction_edge_in_hse06_ev": {"mean": 1.86, "standard_deviation": 0.71, "sites": 4}, "above_valence_edge_by_site_in_hse06_ev": [1.32, null, 2.84, null, 2.08, 1.42], "notes_on_hse06": ["At 2 of the 6 sites there is no value, as a carrier lay away from the defect, the orbital nearest the gap wasn't the defect's, the changed state wasn't found on it, or a calculation failed. The mean leaves such sites out."]}, {"from_charge": "−1", "to_charge": "0", "above_valence_edge_in_hse06_ev": {"mean": 3.02, "standard_deviation": 0.6, "sites": 2}, "below_conduction_edge_in_hse06_ev": {"mean": 0.76, "standard_deviation": 0.49, "sites": 2}, "above_valence_edge_by_site_in_hse06_ev": [3.44, null, null, null, null, 2.59], "notes_on_hse06": ["At 4 of the 6 sites there is no value, as a carrier lay away from the defect, the orbital nearest the gap wasn't the defect's, the changed state wasn't found on it, or a calculation failed. The mean leaves such sites out."]}], "u_by_charge_in_hse06_ev": {"+1": {"mean": 0.76, "standard_deviation": 0.21, "sites": 4}, "0": {"mean": 0.79, "standard_deviation": 0.21, "sites": 2}}, "states_in_hse06": [{"charge": "+2", "sites_where_it_is_the_lowest_of_the_charges_tried_somewhere_in_the_gap": 6, "sites_by_unpaired_electrons": {"0": 6}, "bonds_of_the_added_Nb": {"O": {"mean_number": 5.3, "mean_length_angstrom": 1.97}}, "formation_energy_in_r2scan_ev": {"mean": -5.52, "standard_deviation": 0.35, "sites": 6}}, {"charge": "+1", "sites_by_where_its_carriers_lie": {"on or beside the defect": 6}, "sites_where_it_is_the_lowest_of_the_charges_tried_somewhere_in_the_gap": 5, "sites_by_unpaired_electrons": {"1": 6}, "sites_by_element_with_most_spin": {"Nb": 6}, "spin_on_the_added_Nb_where_the_state_has_unpaired_electrons": {"mean": 0.77, "standard_deviation": 0.01, "sites": 6}, "bonds_of_the_added_Nb": {"O": {"mean_number": 5.3, "mean_length_angstrom": 2.04}}, "formation_energy_in_r2scan_ev": {"mean": -3.02, "standard_deviation": 0.17, "sites": 5}}, {"charge": "0", "sites_by_where_its_carriers_lie": {"on or beside the defect": 4, "some trapped elsewhere in the film": 1, "some spread over the cell": 1}, "sites_where_it_is_the_lowest_of_the_charges_tried_somewhere_in_the_gap": 2, "sites_by_unpaired_electrons": {"0": 4, "2": 1}, "sites_by_element_with_most_spin": {"Nb": 1}, "the_guests_spin_and_bonds_are_of": "the 4 of these sites with no carrier elsewhere", "spin_on_the_added_Nb_where_the_state_has_unpaired_electrons": {"mean": 1.52, "sites": 1}, "bonds_of_the_added_Nb": {"O": {"mean_number": 5.5, "mean_length_angstrom": 2.08}, "Ga": {"mean_number": 0.8, "mean_length_angstrom": 2.62}}, "formation_energy_in_r2scan_ev": {"mean": -0.06, "standard_deviation": 0.31, "sites": 5}}, {"charge": "−1", "sites_by_where_its_carriers_lie": {"on or beside the defect": 2, "some trapped elsewhere in the film": 2, "some spread over the cell": 2}, "sites_where_it_is_the_lowest_of_the_charges_tried_somewhere_in_the_gap": 0, "sites_by_unpaired_electrons": {"1": 4}, "sites_by_element_with_most_spin": {"Nb": 4}, "the_guests_spin_and_bonds_are_of": "the 2 of these sites with no carrier elsewhere", "spin_on_the_added_Nb_where_the_state_has_unpaired_electrons": {"mean": 0.8, "standard_deviation": 0.02, "sites": 2}, "bonds_of_the_added_Nb": {"O": {"mean_number": 4.5, "mean_length_angstrom": 2.01}, "Ga": {"mean_number": 1.0, "mean_length_angstrom": 2.76}}, "formation_energy_in_r2scan_ev": {"mean": 3.26, "standard_deviation": 0.14, "sites": 4}}], "film": {"cells": 6, "atoms_in_a_cell": {"Ga": 42, "O": 63}, "atoms_of_all_its_cells_by_number_of_bonds_in_r2scan": {"Ga": {"4": 111, "5": 120, "6": 21}, "O": {"2": 10, "3": 322, "4": 46}}, "density_in_r2scan_rvv10_g_per_cm3": 5.35, "static_dielectric_constant_in_r2scan": 11.3, "electronic_dielectric_constant_in_r2scan": 3.55, "gap_in_hse06_ev": 3.75, "gap_in_r2scan_ev": 2.55, "cells_found_to_trap_one_hole_stably_with_nothing_added_in_hse06": "6 of 6", "level_of_that_hole_above_valence_edge_in_hse06_ev": {"mean": 0.84, "standard_deviation": 0.19, "sites": 6}, "cells_found_to_trap_one_electron_stably_with_nothing_added_in_hse06": "0 of 6"}, "run_times": ["a batch of r²SCAN relaxations in our DFT code, 107 runs (105 atoms): 14 to 1,052 s each on 16 vCPUs (AMD EPYC, Intel Xeon).", "a batch of r²SCAN single points in our DFT code, 6 runs (105 atoms): 9 to 13 s each on 16 vCPUs (AMD EPYC).", "a batch of HSE06 relaxations in our DFT code, 40 runs (105 atoms): 68 to 2,394 s each on 16 vCPUs (AMD EPYC).", "a batch of HSE06 single points in our DFT code, 12 runs (105 atoms): 29 to 597 s each on 16 vCPUs (AMD EPYC)."]}